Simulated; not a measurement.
{"formula": "Pb5Zr3Ti2O15", "space_group": "R3m", "property": "phonon spectrum", "method": {"name": "harmonic phonons by finite displacements in r²SCAN", "program": "Our DFT code for the forces and phonopy 4.13 for the interpolation, with our own scripts for the force constants and sums", "known_error": "In our tests of r²SCAN, 11 of 136 crystals with a measured structure had an imaginary mode, and in 7 crystals whose lowest mode was at 20i to 73i cm⁻¹, VASP's lay within 9 cm⁻¹ of it."}, "notes": ["The force constants are from frozen waves at 4 distinct wavevectors, on a superlattice that is at least 11 Å across.", "The LO–TO splitting is from Born charges and ε∞ found by perturbation theory in our DFT code with r²SCAN.", "The zone's boundary is listed only where a wave doubles the cell.", "The dispersion's lines are in the reciprocal axes of the conventional cell, and run from Γ up to the wave that doubles the primitive cell. A point with * is interpolated, which is least sure for the lowest branches, and can make a real mode imaginary. At ζ = 0 the longitudinal modes have their shift for that direction.", "A negative frequency is an imaginary one.", "Wavevectors q are in the reciprocal axes of the conventional cell.", "The vibrations are calculated without spin–orbit coupling, which can shift them with such heavy atoms.", "The remaining notes are on the crystal's structure and ground state.", "In a wide-gap oxide of Ti, V, Nb, Ta, Mo or W, the gap in r²SCAN is typically 0 to 15% below the measured edge of absorption, by our tests.", "With spin–orbit coupling a gap in r²SCAN is usually too narrow, so it needn't be nearer the real one than the gap without."], "caution": "Some of these results are doubtful; see the notes after them.", "values": {"has_imaginary_modes": true, "most_imaginary_frequency_cm-1": -42, "most_imaginary_at": "q = (0, 0, 3/2)", "highest_frequency_cm-1": 820, "optical_frequencies_at_gamma_cm-1": [-33, -33, 30, 30, 33, 42, 42, 49, 49, 66, 73, 73, 82, 85, 88, 95, 135, 135, 137, 137, 139, 143, 148, 148, 165, 165, 170, 192, 205, 205, 205, 222, 228, 228, 240, 240, 265, 265, 268, 280, 280, 291, 291, 296, 312, 312, 315, 318, 318, 335, 335, 360, 360, 404, 411, 453, 466, 477, 477, 514, 514, 524, 524, 552, 552, 555, 579, 579, 720, 736, 785, 820], "frequencies_at_zone_boundary_cm-1": {"q = (0, 0, 3/2)": [-42, -38, -38, 22, 22, 35, 35, 41, 41, 48, 48, 65, 68, 81, 83, 83, 85, 97, 105, 105, 111, 118, 139, 139, 141, 160, 160, 170, 172, 172, 175, 207, 207, 219, 219, 222, 249, 249, 257, 258, 259, 259, 285, 285, 291, 291, 304, 304, 322, 322, 322, 335, 335, 360, 360, 391, 430, 437, 450, 476, 477, 477, 511, 511, 528, 528, 551, 551, 579, 579, 655, 715, 758, 782, 820], "q = (0, 1/2, 1)": [-12, 31, 36, 38, 41, 45, 57, 60, 63, 66, 66, 72, 76, 79, 81, 87, 117, 125, 129, 140, 149, 153, 159, 164, 175, 189, 198, 200, 206, 213, 218, 222, 230, 232, 245, 246, 254, 264, 266, 270, 275, 278, 278, 283, 283, 287, 294, 308, 309, 312, 314, 332, 338, 342, 364, 401, 411, 419, 430, 438, 468, 481, 507, 525, 530, 549, 552, 560, 579, 584, 712, 741, 745, 767, 790], "q = (1/2, 0, 1/2)": [-12, 31, 35, 38, 41, 46, 58, 61, 64, 66, 68, 71, 79, 81, 83, 95, 105, 123, 131, 133, 143, 152, 161, 168, 189, 192, 195, 205, 213, 214, 216, 222, 226, 227, 236, 239, 246, 253, 260, 274, 279, 280, 284, 287, 292, 292, 295, 304, 310, 314, 319, 331, 331, 344, 364, 396, 402, 423, 429, 447, 466, 487, 513, 519, 522, 535, 555, 568, 581, 584, 712, 740, 749, 768, 789]}, "dispersion_cm-1": {"(ζ, 0, 0)": {"ζ = 0": [-33, 0, 0, 0, 10, 30, 30, 33, 42, 42, 49, 49, 66, 73, 82, 85, 88, 95, 122, 135, 137, 137, 139, 139, 143, 148, 150, 165, 166, 170, 191, 205, 205, 222, 226, 228, 235, 240, 263, 265, 268, 278, 280, 286, 291, 296, 311, 312, 315, 316, 318, 334, 335, 359, 360, 401, 404, 411, 453, 466, 477, 498, 514, 515, 524, 549, 552, 555, 579, 579, 692, 720, 736, 785, 820], "ζ = 3/4*": [-28, 29, 33, 37, 41, 46, 48, 51, 54, 57, 64, 73, 77, 83, 86, 90, 99, 115, 120, 124, 129, 130, 156, 164, 168, 177, 179, 180, 189, 196, 197, 210, 225, 227, 230, 238, 247, 248, 251, 259, 264, 275, 275, 289, 290, 298, 303, 307, 312, 314, 326, 326, 331, 350, 369, 393, 414, 418, 441, 448, 472, 495, 513, 522, 524, 545, 552, 557, 580, 583, 698, 718, 751, 776, 810], "ζ = 1*": [-37, -37, -37, 20, 20, 33, 33, 41, 41, 47, 48, 48, 79, 79, 79, 82, 86, 96, 97, 111, 111, 129, 140, 140, 142, 158, 158, 170, 170, 173, 174, 206, 206, 221, 221, 222, 240, 247, 247, 261, 261, 273, 283, 283, 291, 291, 306, 306, 321, 322, 322, 335, 335, 360, 360, 393, 426, 438, 452, 475, 477, 477, 512, 512, 527, 527, 551, 551, 579, 579, 655, 717, 756, 783, 820], "ζ = 3/2": [-12, 31, 36, 38, 41, 45, 57, 60, 63, 66, 66, 72, 76, 79, 81, 87, 117, 125, 129, 140, 149, 153, 159, 164, 175, 189, 198, 200, 206, 213, 218, 222, 230, 232, 245, 246, 254, 264, 266, 270, 275, 278, 278, 283, 283, 287, 294, 308, 309, 312, 314, 332, 338, 342, 364, 401, 411, 419, 430, 438, 468, 481, 507, 525, 530, 549, 552, 560, 579, 584, 712, 741, 745, 767, 790]}, "(ζ, ζ, 0)": {"ζ = 0": [-33, 0, 0, 0, 10, 30, 30, 33, 42, 42, 49, 49, 66, 73, 82, 85, 88, 95, 122, 135, 137, 137, 139, 139, 143, 148, 150, 165, 166, 170, 191, 205, 205, 222, 226, 228, 235, 240, 263, 265, 268, 278, 280, 286, 291, 296, 311, 312, 315, 316, 318, 334, 335, 359, 360, 401, 404, 411, 453, 466, 477, 498, 514, 515, 524, 549, 552, 555, 579, 579, 692, 720, 736, 785, 820], "ζ = 1/3*": [21, 30, 45, 47, 48, 54, 58, 60, 61, 66, 69, 70, 77, 78, 78, 126, 128, 136, 142, 150, 152, 157, 162, 168, 178, 189, 192, 196, 199, 202, 223, 225, 238, 243, 251, 253, 256, 258, 260, 263, 265, 277, 279, 284, 286, 289, 295, 309, 320, 323, 327, 331, 335, 349, 352, 403, 405, 407, 410, 431, 480, 489, 495, 531, 538, 544, 551, 570, 571, 583, 717, 743, 747, 771, 774], "ζ = 1/2": [-12, 31, 36, 38, 41, 45, 57, 60, 63, 66, 66, 72, 76, 79, 81, 87, 117, 125, 129, 140, 149, 153, 159, 164, 175, 189, 198, 200, 206, 213, 218, 222, 230, 232, 245, 246, 254, 264, 266, 270, 275, 278, 278, 283, 283, 287, 294, 308, 309, 312, 314, 332, 338, 342, 364, 401, 411, 419, 430, 438, 468, 481, 507, 525, 530, 549, 552, 560, 579, 584, 712, 741, 745, 767, 790]}, "(0, 0, ζ)": {"ζ = 0": [-33, -33, 0, 0, 0, 30, 30, 33, 42, 42, 49, 49, 66, 73, 73, 82, 86, 88, 95, 135, 135, 137, 137, 143, 146, 148, 148, 165, 165, 170, 192, 205, 205, 211, 222, 228, 228, 240, 240, 265, 265, 280, 280, 290, 291, 291, 312, 312, 315, 318, 318, 335, 335, 360, 360, 404, 411, 439, 455, 475, 477, 477, 514, 514, 524, 524, 552, 552, 579, 579, 653, 727, 746, 785, 820], "ζ = 3/4*": [-36, -36, -28, 17, 17, 32, 32, 36, 41, 41, 48, 48, 76, 76, 81, 84, 86, 88, 96, 117, 117, 135, 141, 141, 144, 155, 155, 169, 169, 173, 178, 206, 206, 222, 223, 223, 231, 244, 244, 262, 262, 279, 282, 282, 291, 291, 308, 308, 319, 321, 321, 335, 335, 360, 360, 395, 422, 439, 453, 475, 477, 477, 513, 513, 526, 526, 552, 552, 579, 579, 654, 720, 753, 784, 820], "ζ = 3/2": [-42, -38, -38, 22, 22, 35, 35, 41, 41, 48, 48, 65, 68, 81, 83, 83, 85, 97, 105, 105, 111, 118, 139, 139, 141, 160, 160, 170, 172, 172, 175, 207, 207, 219, 219, 222, 249, 249, 257, 258, 259, 259, 285, 285, 291, 291, 304, 304, 322, 322, 322, 335, 335, 360, 360, 391, 430, 437, 450, 476, 477, 477, 511, 511, 528, 528, 551, 551, 579, 579, 655, 715, 758, 782, 820]}}, "density_of_states": {"bin_width_cm-1": 50, "percent_of_modes": [8, 13, 7, 10, 11, 13, 10, 3, 5, 3, 6, 5, 0, 0, 3, 2, 1], "percent_imaginary": 1.1}, "mean_frequency_cm-1": null, "zero_point_energy_meV_per_atom": null, "vibrational_entropy_J_per_K_mol_atoms": null, "isochoric_heat_capacity_J_per_K_mol_atoms": null}, "structure": {"cell": {"a": 5.77, "c": 35.955}, "sites": [["Pb", "3a", 0, 0, 0], ["Pb", "3a", 0, 0, 0.1932], ["Pb", "3a", 0, 0, 0.3977], ["Pb", "3a", 0, 0, 0.5971], ["Pb", "3a", 0, 0, 0.7919], ["Zr", "3a", 0, 0, 0.2868], ["Zr", "3a", 0, 0, 0.6895], ["Zr", "3a", 0, 0, 0.8849], ["Ti", "3a", 0, 0, 0.0899], ["Ti", "3a", 0, 0, 0.487], ["O", "9b", 0.1657, 0.8343, 0.511], ["O", "9b", 0.1689, 0.8311, 0.1141], ["O", "9b", 0.1742, 0.8258, 0.9124], ["O", "9b", 0.1749, 0.8251, 0.315], ["O", "9b", 0.177, 0.823, 0.7174]], "relaxed_in": "r²SCAN", "starting_structure": "a calculated one from the Materials Project"}, "ground_state": {"method": "r²SCAN", "program": "our DFT code", "energy_above_hull_meV_per_atom": 38, "magnetic_order": "none"}, "notes_on_the_results": {"notes": ["There are imaginary modes at 4 of the 4 wavevectors that were calculated. The lowest calculated mode is 42i cm⁻¹ at q = (0, 0, 3/2). It has 100% of its kinetic energy on O, and moves the atoms mostly perpendicular to c. O moves furthest. So the crystal would distort at 0 K, unless zero-point motion prevents it. Heat can make such a structure stable, which harmonic phonons can't show.", "The optical frequencies at Γ are without the shift of the longitudinal modes, which takes none above the highest.", "The sums over the modes don't count as values, since they need every mode to be real. With every imaginary mode, which is 1.1% of all, taken as a real one of the same size, the sums over the zone give a mean frequency of 284 cm⁻¹, a zero-point energy of 52.9 meV per atom, and at 298 K an entropy of 27.3 and a heat capacity of 20.6 J/(K·mol of atoms). The lowest gap in the spectrum runs from 373 to 388 cm⁻¹.", "The remaining notes are on the crystal's structure and ground state.", "Another structure of this formula, one from the Materials Project in space group Cm, lies 7 meV per atom below the crystal."]}, "run_times": {"this_property": ["Our DFT code, r²SCAN single point (25 atoms, 128 k-points): 46 s on 4 vCPUs (AMD EPYC).", "Our DFT code, r²SCAN single point, 152 runs: from 25 s (25 atoms, 128 k-points) to 1.9 min (50 atoms, 64 k-points) on 16 vCPUs, summing to 2.3 h.", "Our DFT code, r²SCAN DFPT permittivity and Born charges with their ground state (25 atoms, 32 k-points, further k-points of its own for the field's response): 34 s on 16 vCPUs (AMD EPYC).", "phonopy, phonon spectrum and thermal properties from given force constants (25 atoms): 8 s on 4 vCPUs (AMD EPYC).", "phonopy, phonon density of states from given force constants (25 atoms): 4 s on 4 vCPUs (AMD EPYC).", "phonopy, phonon dispersion from given force constants (25 atoms): 2 s on 4 vCPUs (AMD EPYC).", "Together these used 37 vCPU-hours."]}}